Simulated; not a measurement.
{"formula": "Mo3Ru2N", "space_group": "P4_132", "property": "Bader charges", "method": {"name": "r²SCAN, with Bader's analysis of the density", "program": "our DFT code", "known_error": "In our tests on over 100 crystals, our DFT code's and VASP's mean charges of an element differed by 0.01 e in the median, and by about 0.3 e at most, in perchlorates, where our DFT code's match a calculation with all the electrons."}, "notes": ["A Bader charge is not an oxidation state: in a salt it's usually smaller, and in an alloy it also counts how the atoms share the space.", "Our own script averages the atoms' charges, and gives any maximum of the density on a bond between two like atoms of a non-metal or metalloid to those atoms.", "Electrons between the atoms, as in an electride, count as an atom's unless the density has a maximum there."], "values": {"mean_charges_e": {"Mo": 0.85, "Ru": -0.51, "N": -1.53}, "mean_basin_volumes_Å3": {"Mo": 13.0, "Ru": 15.4, "N": 8.6}}, "structure": {"cell": {"a": 6.794}, "sites": [["Mo", "12d", 0.125, 0.2061, 0.4561], ["Ru", "8c", 0.0667, 0.0667, 0.0667], ["N", "4a", 0.375, 0.375, 0.375]], "relaxed_in": "r²SCAN", "starting_structure": "a calculated one from the Alexandria database"}, "ground_state": {"method": "r²SCAN", "program": "our DFT code", "energy_above_hull_meV_per_atom": 31, "magnetic_order": "none"}, "run_times": {"this_property": ["Our DFT code, r²SCAN single point with Bader charges (24 atoms, 250 k-points): 67 s on 4 vCPUs (Intel Xeon)."]}}